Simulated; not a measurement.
{"formula": "Mg3Bi2", "space_group": "P-3m1", "property": "the elastic constants, and the bulk, shear and Young's moduli", "method": {"name": "small strains, starting from the crystal as relaxed in r²SCAN+rVV10", "program": "our DFT code", "run_in": "r²SCAN+rVV10", "as_run": ["Our DFT code strained the relaxed crystal, in r²SCAN+rVV10."], "in_general": "The cell is strained slightly along each independent direction, its atoms are relaxed, and the elastic constants are read from the stresses, in the ground state's own method and magnetic order. The moduli are Hill's means for a dense polycrystal at 0 K. They say how a perfect crystal gives at first, and nothing of when it yields or breaks. Our DFT code, VASP or ABINIT gives the forces and stresses, and our own scripts fit the constants to them. Outside our DFT code they also relax the atoms, and they correct VASP's stress for its cutoff."}, "notes": ["Our DFT code strained the relaxed crystal, in r²SCAN+rVV10."], "values": {"bulk_modulus_in_GPa": 42, "shear_modulus_in_GPa": 18, "Young's_modulus_in_GPa": 48}, "structure": {"cell": {"a": 4.647, "c": 7.373}, "sites": [["Mg", "1a", 0, 0, 0], ["Mg", "2d", "1/3", "2/3", 0.3711], ["Bi", "2d", "1/3", "2/3", 0.7773]], "relaxed_in": "r²SCAN+rVV10", "starting_structure": "a calculated one from the Materials Project"}, "notes_on_the_results": {"notes": ["Elastic constants in GPa (atoms relaxed under strains of about 1%, x along a and y in the plane of a and b): C₁₁ = 72.2, C₁₂ = 36.2, C₁₃ = 21.0, C₃₃ = 80.0, C₄₄ = 16.0, C₁₄ = −5.3.", "A polycrystal, by Hill's mean: bulk modulus 42.3 GPa, shear modulus 18.4 GPa, Young's modulus 48.2 GPa, Poisson's ratio 0.31."]}, "run_times": {"this_calculation": ["Our DFT code, r²SCAN+rVV10 relaxation in a fixed cell for the elastic constants, 4 runs (5 atoms, 2,025 k-points): from 36 s (3 steps) to 1.8 min (4 steps) on 16 vCPUs, summing to 3.9 min."]}}